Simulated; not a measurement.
{"formula": "PuMnBe2H8", "space_group": "P-31m", "property": "Bader charges", "method": {"name": "r²SCAN, with Bader's analysis of the density", "program": "our DFT code", "known_error": "In our tests on over 100 crystals, our DFT code's and VASP's mean charges of an element differed by 0.01 e in the median, and by about 0.3 e at most, in perchlorates, where our DFT code's match a calculation with all the electrons."}, "notes": ["Sites are numbered by element in the order of the structure's list, and are given only where an element's atoms differ by 0.05 e or more.", "A Bader charge is not an oxidation state: in a salt it's usually smaller, and in an alloy it also counts how the atoms share the space.", "Our own script averages the atoms' charges, and gives any maximum of the density on a bond between two like atoms of a non-metal or metalloid to those atoms.", "The values leave out spin–orbit coupling.", "The remaining notes are on the crystal's structure and ground state.", "A partly filled 5f shell has several states in r²SCAN, and a calculation can end in one that is up to 0.1 eV per atom above the lowest, with another gap and another ranking of the magnetic orders.", "r²SCAN puts the filled 5f levels of plutonium too high and the empty ones too low, so the real gap may be much wider than r²SCAN's.", "r²SCAN can choose the wrong magnetic order, or give one to a crystal that really has none."], "caution": "The crystal's structure or ground state is in some doubt; see the notes after the results.", "values": {"mean_charges_e": {"Pu": 1.8, "Mn": 0.18, "Be": 1.68, "H": -0.67}, "charges_of_unlike_sites_e": {"H1": -0.58, "H2": -0.7}, "mean_basin_volumes_Å3": {"Pu": 19.6, "Mn": 10.5, "Be": 1.8, "H": 6.8}}, "structure": {"cell": {"a": 4.044, "c": 6.232}, "sites": [["Pu", "1a", 0, 0, 0], ["Mn", "1b", 0, 0, 0.5], ["Be", "2d", "1/3", "2/3", 0.5], ["H", "2c", "1/3", "2/3", 0], ["H", "6k", 0.315, 0, 0.3433]], "relaxed_in": "r²SCAN", "starting_structure": "a calculated one from the Alexandria database"}, "ground_state": {"method": "r²SCAN", "program": "our DFT code", "energy_above_hull_meV_per_atom": 23, "magnetic_order": "antiferromagnetic"}, "notes_on_the_results": {"notes": ["The remaining notes are on the crystal's structure and ground state.", "The crystal's relaxation moved far from the starting structure.", "The crystal's relaxation began in space group P-3 with 12 atoms in the primitive cell, and ended within 0.03 Å of the higher symmetry of space group P-31m.", "The ground state's moments on plutonium are the spins alone, without the orbital moments that spin–orbit coupling brings. The real moments on plutonium, and their order, may be quite different, or they may vanish."]}, "run_times": {"this_property": ["Our DFT code, r²SCAN single point with Bader charges (24 atoms, 576 k-points, spin-polarised): 2.9 min on 16 vCPUs (Intel Xeon)."]}}